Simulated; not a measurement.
{"formula": "CaAuScSe3", "space_group": "P2_1/m", "property": "Seebeck coefficient against doping and temperature", "of": {"carriers": "electrons"}, "method": {"name": "Boltzmann equation at a constant relaxation time, on r²SCAN's bands with spin–orbit coupling", "program": "The DFT code and BoltzTraP2 26.3.1", "known_error": "In our tests on six undoped semimetals at 300 K, it had the wrong sign in four, and missed the measured coefficients by 9 to 177 μV/K. In later tests with the DFT code on ScAs and WSi₂, whose bands overlap by over 1 eV, it had the right signs, and missed their small coefficients by up to 7 μV/K. In our tests on 18 doped crystals with gaps under 1 eV in r²SCAN, it missed 76 measured coefficients by 24 μV/K in the median, and nine in ten by under 100. Our checks add no k-points between the lines that a note describes, so a value can occasionally be off by several times what they show, above all where many bands cross near an edge, as in a supercell."}, "notes": ["The undoped values hang on the gap, and the coefficient above all on the assumption that electrons and holes have the same relaxation time.", "Each mass is that of one parabolic band with as many electrons and the same conductivity or Seebeck coefficient. Those are of the electrons alone, and count the undoped crystal's own among them.", "The values without an axis are for grains of all orientations side by side. In so low a symmetry the axes are the conductivity's principal ones, which are found anew at each doping and temperature.", "While one sign of carrier conducts, the coefficient depends on how the relaxation time changes with energy, and not on its length. The second set of values has scattering in proportion to the density of states, which in doped crystals missed measurements by more, nearly always falling short, and sometimes had the wrong sign.", "Doping only moves the Fermi level in the static crystal's bands, which is crude at 10²¹ per cm³. Phonon drag and polarons are left out, and whether the crystal can be so doped or so heated isn't calculated."], "caution": "Some of these results are doubtful; see the notes after them.", "structure": {"cell": {"a": 7.715, "b": 3.94, "c": 9.341, "beta": 105.38}, "sites": [["Ca", "2e", 0.2281, 0.25, 0.2703], ["Au", "2e", 0.1217, 0.25, 0.5788], ["Sc", "2e", 0.681, 0.25, 0.1708], ["Se", "2e", 0.0761, 0.25, 0.8459], ["Se", "2e", 0.5756, 0.25, 0.8668], ["Se", "2e", 0.6777, 0.25, 0.4679]], "relaxed_in": "r²SCAN", "starting_structure": "a calculated one from the Open Quantum Materials Database"}, "values": {"net_doping_per_cm3": [1e+18, 1e+19, 1e+20, 1e+21], "seebeck_coefficient_microvolt_per_K": {"300 K": [26, -20, -108, -14], "600 K": [15, 3, -84, -28], "900 K": [3, -3, -54, -43]}, "seebeck_coefficient_with_scattering_by_density_of_states_microvolt_per_K": {"300 K": [49, 21, -94, -7], "600 K": [18, 9, -66, -14], "900 K": [-1, -5, -46, -20]}, "seebeck_coefficient_by_axis_microvolt_per_K": {"best conducting": {"300 K": [68, 25, -124, -14], "600 K": [68, 58, -126, -28], "900 K": [61, 56, 3, -41]}, "second": {"300 K": [-27, -75, -95, -14], "600 K": [-57, -69, -40, -28], "900 K": [-72, -77, -112, -44]}, "third": {"300 K": [-46, -60, -75, -14], "600 K": [-39, -44, -76, -30], "900 K": [-46, -49, -72, -51]}}, "conductivity_over_relaxation_time_1e18_per_ohm_m_s": {"300 K": [2.0, 2.0, 4.9, 34], "600 K": [5.1, 5.1, 6.2, 33], "900 K": [8.1, 8.1, 8.7, 32]}, "conductivity_over_relaxation_time_by_axis_1e18_per_ohm_m_s": {"best conducting": {"300 K": [3.3, 3.2, 7.1, 60], "600 K": [8.7, 8.5, 9.1, 59], "900 K": [14, 13, 13, 57]}, "second": {"300 K": [2.2, 2.3, 6.6, 37], "600 K": [6.0, 6.1, 8.7, 36], "900 K": [9.9, 10, 12, 36]}, "third": {"300 K": [0.36, 0.38, 0.82, 3.7], "600 K": [0.69, 0.7, 0.9, 3.7], "900 K": [0.93, 0.94, 1.1, 3.7]}}, "undoped_seebeck_coefficient_microvolt_per_K": {"300 K": 31, "600 K": 16, "900 K": 4}, "undoped_seebeck_coefficient_with_scattering_by_density_of_states_microvolt_per_K": {"300 K": 51, "600 K": 19, "900 K": 0}, "undoped_seebeck_coefficient_by_axis_microvolt_per_K": {"best conducting": {"300 K": 73, "600 K": 69, "900 K": 61}, "second": {"300 K": -21, "600 K": -56, "900 K": -71}, "third": {"300 K": -44, "600 K": -38, "900 K": -45}}, "undoped_conductivity_over_relaxation_time_1e18_per_ohm_m_s": {"300 K": 2.0, "600 K": 5.1, "900 K": 8.1}, "undoped_conductivity_over_relaxation_time_by_axis_1e18_per_ohm_m_s": {"best conducting": {"300 K": 3.4, "600 K": 8.8, "900 K": 14}, "second": {"300 K": 2.2, "600 K": 6.0, "900 K": 9.8}, "third": {"300 K": 0.36, "600 K": 0.69, "900 K": 0.93}}, "undoped_carriers_of_each_sign_per_cm3": {"300 K": 1.5e+19, "600 K": 5e+19, "900 K": 9.1e+19}, "fermi_level_above_the_conduction_band_bottom_eV": {"300 K": [-0.02, -0.01, 0.05, 0.41], "600 K": [-0.02, -0.02, 0.04, 0.41], "900 K": [-0.02, -0.02, 0.03, 0.4]}, "conductivity_mass_in_electron_masses": {"300 K": [0.55, 0.55, 0.6, 0.84], "600 K": [0.63, 0.63, 0.65, 0.86], "900 K": [0.68, 0.68, 0.69, 0.88]}, "seebeck_mass_in_electron_masses": {"300 K": [1.1, 1.1, 0.98, 0.46], "600 K": [0.89, 0.89, 0.85, 0.47], "900 K": [0.78, 0.77, 0.75, 0.48]}, "highest_power_factor_over_relaxation_time_1e10_W_per_m_K2_s": {"300 K": 5.7, "600 K": 9.0, "900 K": 11}, "doping_at_that_power_factor_per_cm3": {"300 K": 1e+20, "600 K": 3e+20, "900 K": 4e+20}, "seebeck_coefficient_at_that_power_factor_microvolt_per_K": {"300 K": -107, "600 K": -90, "900 K": -85}, "gap_of_these_bands_eV": 0.02}, "ground_state": {"method": "r²SCAN", "program": "dft", "energy_above_hull_meV_per_atom": 84, "magnetic_order": "none"}, "notes_on_the_results": {"notes": ["The undoped crystal's own electrons and holes change the coefficient by 10 μV/K or more up to 10²⁰ per cm³ at 300 K, up to 10²⁰ at 600 K and up to 10²⁰ at 900 K, and the second set's often at heavier doping and lower temperature too. Those values, of which some even have their sign reversed, hang on the gap, and on giving electrons and holes the same relaxation time. r²SCAN usually makes a gap too narrow. HSE06 gives these bands a gap of 0.18 eV.", "The bands have a gap of 0.02 eV, against a gap or overlap of under 0.05 eV without spin–orbit coupling. A narrow gap or an overlap can change much with the method, and these results with it.", "Within 0.3 eV of their bottom, the conduction bands have minima at a point near k = (0.08, 0, 0.23) (2 valleys). Here k is in the reciprocal axes of the conventional cell. Valleys with a barrier of under 15 meV between them count as one. Where two bands cross, the interpolation can make the crossing look like a valley.", "The sums count the calculated bands' states within 1.2 eV of the band edges, with BoltzTraP2's limit on the Fermi function's argument (fd._FD_XMAX) set to 60. For the second set, our script finds the mean squared velocity at each energy in bins of 0.005 meV, on up to eight randomly shifted k-meshes.", "BoltzTraP2 interpolated the bands from 944 k-points that symmetry leaves distinct, and misses further points near the edges by about 1 meV. The crystal's lattice planes lie up to 9.0 Å apart, so each k-point near a band edge was put on a line of 16 across the zone, at right angles to those planes. As a check, the sums were repeated with lines of half as many, and with a Fourier series that is smoother from one line to the next, and on a coarser mesh of the interpolated bands, each time with other random shifts. That changes the given tables of Seebeck coefficients and conductivities by 1% or less, with a coefficient's size taken as at least 86 μV/K and at most 500.", "If the real crystal has a gap, even HSE06 may leave it too narrow or closed, since the structure was relaxed without one, which can move the bonds that set it.", "The highest power factor is sought among the dopings of 10¹⁷ to 10²¹ per cm³ that give the coefficient the carriers' own sign, and leave the Fermi level within 0.5 eV of the gap. At 600 and 900 K its coefficient is under 100 μV/K in size, so the carriers' own conduction of heat would leave a poor thermoelectric.", "The remaining notes are on the crystal's structure and ground state.", "The ground state's bands, in r²SCAN, touch or overlap only slightly, and that functional can close a real gap."]}, "run_times": {"this_property": ["r²SCAN+SOC single point with band energies, 4 runs (12 atoms, 192 k-points): from 26 s (bands at 50 k-points) to 2.9 min (bands at 175 k-points) on 16 vCPUs, summing to 7.7 min.", "r²SCAN+SOC single point with band energies, 3 runs (12 atoms, 192 k-points, bands at 208 k-points): 81 s to 4.3 min each on 16 vCPUs (Intel Xeon), summing to 8.5 min.", "BoltzTraP2, band interpolation and Boltzmann transport, 4 runs (12 atoms, 7 bands): from 22 s to 49 s (both of those: 944 irreducible k-points) on 4 vCPUs, summing to 2.5 min.", "BoltzTraP2, band interpolation and search for valleys (12 atoms, 7 bands, 326 irreducible k-points): 11 s on 4 vCPUs (Intel Xeon).", "Together these used 4.5 vCPU-hours."]}}